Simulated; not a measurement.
{"formula": "Rb2KNpO5", "space_group": "Immm", "property": "band gap", "method": {"name": "HSE06, without phonons or spin–orbit coupling, but for the values that name the coupling", "program": "dft", "known_error": "In our three tests on gaps that end in an empty f level, HSE06 without spin–orbit coupling lay 0 to 1.1 eV above the measured optical gap."}, "notes": ["HSE06's band edges were sought on its k-mesh, at points where the ground state's bands lie at or near their edges, and where its own levels pointed to a narrower gap. So a place that symmetry doesn't fix is usually taken from those bands, and is only rough.", "The change that spin–orbit coupling makes to the gap is from HSE06 made self-consistent with it.", "Coordinates of k are in the reciprocal axes of the conventional cell."], "structure": {"cell": {"a": 4.324, "b": 6.222, "c": 13.013}, "sites": [["Rb", "4i", 0, 0, 0.276], ["K", "2b", 0, 0.5, 0.5], ["Np", "2d", 0.5, 0, 0.5], ["O", "2c", 0.5, 0.5, 0], ["O", "8l", 0, 0.2803, 0.1066]], "relaxed_in": "r²SCAN", "starting_structure": "a calculated one from the Alexandria database"}, "values": {"band_gap_eV": 3.1, "gap_type": "indirect", "valence_top_at": "near k = (0, 0.33, 1)", "conduction_bottom_at": "zone-boundary point k = (0.5, 0, 0.5)", "least_direct_gap_eV": 3.13, "least_direct_gap_at": "near k = (0, 0.33, 1)", "band_gap_with_spin_orbit_eV": 2.6, "least_direct_gap_with_spin_orbit_eV": 2.73}, "ground_state": {"method": "r²SCAN", "program": "dft", "energy_above_hull_meV_per_atom": 14, "band_gap_eV": 1.31, "band_gap_with_spin_orbit_eV": 0.93, "magnetic_order": "none"}, "run_times": {"this_property": ["HSE06 single point with band energies, 2 runs (9 atoms): 50 s (32 k-points, bands at 2 k-points) and 2.7 min (135 k-points, bands at 6 k-points) on 16 vCPUs (Intel Xeon).", "HSE06+SOC single point with band energies (9 atoms, 32 k-points, bands at 2 k-points): 3.1 min on 16 vCPUs (Intel Xeon).", "Together these used 1.8 vCPU-hours."]}}